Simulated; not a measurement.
{"film": "amorphous In–Ga–Zn oxide (In:Ga:Zn = 3:1:2)", "defect": "one added H", "series": "Added H atoms in amorphous In–Ga–Zn oxide (In:Ga:Zn = 3:1:2), from site to site", "method": "Plane-wave PAW DFT in our DFT code, at the one k-point (¼, ¼, ¼) and at the film's own fixed lattice. r²SCAN found the structures, with the middle of a smooth cutoff at 330 eV in the searches and then at 540 eV. HSE06, DD-PBE0 and HISS are single points at those structures, at 510 eV. DD-PBE0 has 1/ε∞ = 0.26 of exact exchange, by the film's calculated ε∞, and HISS is a double range-separated hybrid. An even number of electrons was relaxed without spin, and then tested for a lower magnetic state in r²SCAN, but in the hybrids only at saddles with a narrow gap. \"HSE06, relaxed\" is no single point, but has each structure converged again in HSE06. At each charge DFT relaxed starting structures about the site, and for a full shell that stayed there a learned potential proposed more. The lowest form at the site was taken, which needn't be the lowest in the cell. Where hops were searched, it then settled, step by step, into any lower minimum that it reaches with its electrons kept, either over less than 0.2 eV or, if that minimum is no hop away, by a way no higher than its lowest hop. Values are for the settled form unless they say otherwise. H was searched throughout one sphere, of radius 3.5 Å about an O, so its forms lie at different places. At +1 it's a hydroxyl. At −1 it was searched as H⁻ on metal, and separately as a hydroxyl beside two electrons that metals trap within 4.2 Å of the H, and a level takes the lower of those in each method unless it says otherwise. That second search mostly began by drawing two metals together as the O between them made way. It had no learned potential, hops or settling, so how fast its form arises is unknown, and charge 0 wasn't started from it. A formation energy has the Fermi level at the conduction edge, counts O from ½O₂ and H from ½H₂ at rest, and has Kumagai and Oba's correction for a charge's images. A level (q/q′) is the Fermi level at which those charges tie. Levels are counted from the same method's conduction edge in the perfect cell, with its atoms at rest, so a negative one is in the gap and a positive one in the band. That edge is at Γ, from a 2×2×2 mesh. Electrons that spread over more than a quarter of the atoms are the band's, and give no value. Atoms' shares and charges, lengths and harmonic wavenumbers are r²SCAN's. A free energy adds the ideal gas and three modes for each atom that comes or goes, and no other change in the film's vibrations or edges. To see whether the glass itself had relaxed, each full shell's form was undone, with any missing O put back in the best of up to 25 holes. A form one hop away wasn't, and may include such a gain. It's the end of one of the lowest few hops, and others may end lower. In, Ga and Zn count as bonded to O within 2.65, 2.35 and 2.5 Å, and to H within 2.45, 2.2 and 2.25. A bond to O is broken or made if it passes that by 0.15 Å on both sides. Coordinates are in Å from the O, the vacant site, the H or the middle of two H.", "film's_making": "The film is modelled by 7 cubic, periodic and stoichiometric cells of 168 atoms, with no surface and no hydrogen of their own. A learned potential cooled each from a melt, at 10 K/ps from 1,900 to 700 K, at no pressure. 1 more of this film's cells was dropped for beginning to crystallise. r²SCAN relaxed the cells to zero pressure, though a cube keeps a shear stress of about 1 GPa, and aged them: it put a vacancy (neutral, and +2) or a proton at each O, or a hydride beside each metal atom, relaxed, undid that and relaxed again, and kept any form that was over 0.04 eV lower with no O–O or metal–metal bond. A wider search can still find lower ones. A sputtered or ALD film isn't made so, and its structure may differ.", "known_errors": "At 34 sites r²SCAN's search was repeated with twice the effort and another seed. Of their 60 forms, 49 kept their energy within 0.05 eV. Seven came out lower, by up to 0.4 eV (about 30% of r²SCAN's gap), and four higher, by up to 0.75. Forms in five compositions were relaxed again in cells eight times as large, in r²SCAN at the lower cutoff and with no new search. Some bare vacancies then gave their electrons to the band, and fell by 0.4 to 1.5 eV (30% of r²SCAN's gap or more), so the small cell can hold forms that a film wouldn't. They were all three neutral ones whose filled level lay within 0.3 eV of the conduction edge, three of 13 from there to 0.7, and seven of nine at +1 within 0.6, but none of 13 deeper forms. With electrons kept at the defect, 39 levels moved by 0.05 eV (root mean square; 4% of that gap), and 81 formation energies by 0.06, but 20 others, in which more than five atoms move over 0.5 Å, by 0.18 (15%). At the same structures, 16 r²SCAN levels differed in VASP by 0.04 eV, and 40 formation energies by 0.07 (root mean squares; 3 and 5% of the gap). From each method's conduction edge, 29 levels lay on average 0.57 eV higher in r²SCAN than in the RPA with G₀W₀'s edge, and 0.40 higher in HSE06 (19 and 14% of G₀W₀'s gap). DD-PBE0's and HISS's differed from the RPA's by 2 and 5% of it (root mean squares), though their gaps are 17% wider. Those tests were made before the hydroxyl was searched at −1. With about twice the starts its energy stayed within 0.05 eV at 17 of 24 sites, fell at six, by up to 0.3 eV (about 25% of r²SCAN's gap), and rose at one, by 0.4. A site then also starts from the whole cell's other minima, which lowered about one in eight, by a median of 0.3 eV and up to 1.2. Others may be missed by as much. In cells eight times as large, 20 forms with two electrons trapped beside one H were relaxed again too. Five of the nine whose filled level lay over r²SCAN's conduction edge or within 0.3 eV of it gave them to the band, but none of 11 deeper ones. With their electrons kept, their levels moved by 0.05 eV (root mean square; 3% of r²SCAN's gap). With the hydroxyl, 13 r²SCAN levels differed in VASP by 0.02 eV (2% of the gap), and 11 lay on average 0.57 eV over the RPA's, HSE06's 0.36 over, DD-PBE0's 0.04 under and HISS's 0.06 over (19, 12, 1 and 2% of G₀W₀'s gap). The correction for images puts its whole charge at the H, which by a model of two point charges lowers its level by about 0.02 eV.", "lab_check": "We found no measured thermodynamic level or formation energy of this defect in an amorphous film, so those and their trends with composition are unchecked. r²SCAN and HSE06 make H a shallow donor in crystalline ZnO, In₂O₃ and β-Ga₂O₃, as H or muonium is observed to be, while DD-PBE0 and HISS put its (+1/−1) level 0.3 eV under β-Ga₂O₃'s conduction edge. In dense amorphous InGaZnO₄ each method makes the lowest H⁺ stabler than the lowest H⁻ up to the conduction edge, in all eight cells, and in HSE06 no neutral atom was stable at any of 58 sites, as measured carriers and muons imply. A hydroxyl beside two trapped electrons, which was searched after that check, is stabler than the cell's lowest H⁺ at the edge in one of them in DD-PBE0 and HISS, and in none in r²SCAN or HSE06. With no bar set, H⁻'s filled level there (at the 50 or so sites where it stood out from the valence band) was on average 27% shallower in HSE06 than a measured state that grows with H but may be OH's, and 3 to 6% deeper in HISS and DD-PBE0. Five of hydrogen's harmonic wavenumbers in crystalline ZnO and In₂O₃ were 5.3% from measured ones in r²SCAN (root mean square, with the stretches' anharmonicity taken out), which just misses our bar of 5%. HSE06's gap of amorphous InGaZnO₄ is 21% under measured ones, and DD-PBE0's and HISS's are 8 to 9% over.", "cell": {"atoms": "In36 Ga12 Zn24 O96", "side_Å": 13.04, "film's_density_g/cm³": 6.19}, "site": "cell 3, site 82, an O that was chosen at random, apart from its cell's others", "cell's_gap_eV": {"r²SCAN": 1.14, "HSE06": 2.22, "DD-PBE0": 3.0, "HISS": 3.11, "HSE06, relaxed": 2.29}, "calculated_static_permittivity_in_the_correction": 13.9, "charges": [{"charge": "+1", "starting_structures": "56, of which 10 went to another place or bonding", "hydrogen_is": "a hydroxyl", "hydrogen": [{"nearest_O_Å": 0.988, "next_O_Å": 1.72, "between_those_O_Å": 2.64, "nearest_O's_metals": "In at 2.11 Å (5 O), In at 2.14 Å (6 O)", "Bader_charge_e": 0.6}], "from_the_chosen_site_Å": 3.25, "film's_change": {"furthest_move": "O by 1.13 Å", "move_over_0.5_Å": "2 O", "bonds_broken": "2 In–O", "bonds_made": "1 In–O"}, "atoms_within_3.5_Å_xyz": "H 0.00 0.00 0.00; O 0.15 -0.87 0.45; O 0.48 1.34 -0.96; In 2.25 -0.72 0.25; In -1.11 -2.26 -0.57; In -1.36 1.54 -1.83; O -1.70 -0.89 -2.02; O 2.17 1.00 1.49; In 0.99 2.61 0.63; O -2.46 1.61 0.09; O -2.59 -1.58 0.79; O 2.82 -0.10 -1.58; In -1.32 -1.83 2.52; In 1.67 1.11 -2.80", "H's_wavenumbers_cm⁻¹": [3270, 1140, 853], "formation_energy_eV": {"r²SCAN": -1.14, "HSE06": -1.02, "DD-PBE0": -0.67, "HISS": -0.68, "HSE06, relaxed": -0.97}, "of_which_the_images'_correction_in_r²SCAN_eV": 0.06}, {"charge": "0", "searched_without": "any start from the hydroxyl beside trapped electrons, which with one electron may be a form too, and the lowest", "starting_structures": "2, of which 1 trapped their charge elsewhere in the film and 1 gave electrons to the conduction band", "no_form": "r²SCAN found none here, and the hybrids weren't tried."}, {"charge": "−1", "searched_as": "H⁻ on metal", "starting_structures": "45, of which 8 went to another place or bonding and 11 gave electrons to the conduction band", "hydrogen_is": "H on metal", "hydrogen": [{"nearest_O_Å": 2.409, "its_metals": "Ga at 1.68 Å (4 O), In at 1.90 Å (5 O), Zn at 2.16 Å (4 O)", "Bader_charge_e": -0.49}], "from_the_chosen_site_Å": 3.29, "film's_change": {"furthest_move": "O by 1.49 Å", "move_over_0.5_Å": "4 O, 1 Zn and 2 In", "bonds_broken": "2 In–O and 2 Zn–O", "bonds_made": "2 In–O"}, "atoms_within_3.5_Å_xyz": "H 0.00 0.00 0.00; Ga -0.37 1.20 -1.12; In -0.28 -0.77 1.72; Zn 1.57 -1.13 -0.96; O 0.53 0.06 -2.35; O -2.19 0.69 -0.82; O 0.93 -2.21 0.62; O 1.26 0.66 2.05; O 0.63 2.59 -0.32; O -1.94 -2.19 0.56; Ga 1.40 2.34 1.36; O -2.04 -0.01 2.46; O 3.27 -0.38 -0.65; In -0.41 -3.34 -0.56; O -1.88 2.73 1.08", "H's_wavenumbers_cm⁻¹": [1788, 830, 683], "highest_filled_Kohn–Sham_level_with_over_8%_on_H,_where_near_or_over_the_valence_edge_eV": {"r²SCAN": -1.19, "HSE06": -2.08, "DD-PBE0": -2.84, "HISS": -2.89}, "formation_energy_eV": {"r²SCAN": 1.58, "HSE06": 1.58, "DD-PBE0": 1.24, "HISS": 1.36}, "of_which_the_images'_correction_in_r²SCAN_eV": 0.08}, {"charge": "−1", "searched_as": "a hydroxyl beside two trapped electrons", "starting_structures": "98, of which 63 gave electrons to the conduction band, 13 went to another place or bonding and 3 trapped their charge elsewhere in the film", "hydrogen_is": "a hydroxyl", "hydrogen": [{"nearest_O_Å": 0.976, "next_O_Å": 2.08, "between_those_O_Å": 2.79, "nearest_O's_metals": "Zn at 2.08 Å (5 O), In at 2.27 Å (6 O), In at 2.31 Å (4 O)", "Bader_charge_e": 0.59}], "trapped_electrons": {"of_the_highest_filled_level": "In with 4 O has 17% (and gains 0.59 e), In with 4 O has 15% (and gains 0.47 e)", "closest_of_those_metals": "In–In at 2.82 Å, against 3.76 in the perfect film"}, "from_the_chosen_site_Å": 2.71, "film's_change": {"furthest_move": "O by 2.77 Å", "move_over_0.5_Å": "11 O, 4 Zn and 7 In", "bonds_broken": "9 In–O, 1 Ga–O and 6 Zn–O", "bonds_made": "4 In–O, 2 Ga–O and 5 Zn–O"}, "atoms_within_3.5_Å_xyz": "H 0.00 0.00 0.00; O 0.42 -0.59 -0.65; O 0.84 1.57 1.07; O -1.46 -0.80 1.52; Zn -0.55 -2.19 0.26; In 2.03 1.07 -0.64; In -0.54 -0.04 -2.63; O -2.17 0.61 -1.55; In -0.50 0.85 2.61; In -2.98 0.14 0.28; O 0.97 1.40 -2.50; O -2.37 -2.43 -0.49; O 0.57 -3.04 1.62", "H's_wavenumbers_cm⁻¹": [3553, 907, 721], "trapped_electrons'_Kohn–Sham_level_eV": {"r²SCAN": -0.52, "HSE06": -1.11, "DD-PBE0": -1.84, "HISS": -1.64, "HSE06, relaxed": -1.21}, "formation_energy_eV": {"r²SCAN": 0.31, "HSE06": 0.08, "DD-PBE0": -0.23, "HISS": -0.07, "HSE06, relaxed": 0.05}, "relaxed_at_+1,_in_r²SCAN_at_the_lower_cutoff": {"over_the_form_given_at_+1_eV": 1.52, "film's_furthest_atom_from_its_first_place_Å": 2.79}}], "level_(+1/−1)_from_the_conduction_edge_eV": {"r²SCAN": 0.73, "HSE06": 0.55, "DD-PBE0": 0.22, "HISS": 0.3, "HSE06, relaxed": 0.51}, "that_level_with_each_form_at_−1_eV": {"searched as H⁻ on metal": {"r²SCAN": 1.36, "HSE06": 1.3, "DD-PBE0": 0.96, "HISS": 1.02}, "searched as a hydroxyl beside two trapped electrons": {"r²SCAN": 0.73, "HSE06": 0.55, "DD-PBE0": 0.22, "HISS": 0.3, "HSE06, relaxed": 0.51}}, "stable_charge_at_the_conduction_edge,_before_any_hop": {"r²SCAN": "+1", "HSE06": "+1", "DD-PBE0": "+1", "HISS": "+1", "HSE06, relaxed": "+1"}, "those_methods_agree_on_it": true, "notes": ["In the first form at −1, relaxing in HSE06 led to another structure, with a move of 0.8 Å, so that has no value.", "In the second form at −1, the film doesn't go back once the defect is undone, but in r²SCAN stays 0.18 eV over where it began."], "note_on_the_runs": "A run of rough relaxations has up to four, with the time of all and the steps of the longest.", "run_times": ["rough r²SCAN relaxations of a search, in our DFT code, 33 runs (168 to 169 atoms): 52 to 673 s each on 8 vCPUs (AMD EPYC).", "relaxations with a learned potential, and not DFT, 2 runs (169 atoms): 6 to 9 s each on one shared H100.", "r²SCAN relaxation and single point, in our DFT code, 5 runs (168 to 169 atoms): 164 to 404 s each on 8 vCPUs (AMD EPYC, Intel Xeon).", "single points in HSE06, DD-PBE0, HISS, with the search for lower states, in our DFT code, 3 runs (168 to 169 atoms): 38 to 52 s each on one H200.", "HSE06 relaxation and single point, in our DFT code, 3 runs (168 to 169 atoms): 22 to 31 s each on one H200.", "r²SCAN force constants by finite differences, in our DFT code, 3 runs (169 atoms): 262 to 455 s each on 8 vCPUs (AMD EPYC).", "the molecule H₂ in each method, in our DFT code (2 atoms): 46 s on one H200.", "rough r²SCAN relaxations of a search, in our DFT code, 27 runs (168 to 169 atoms): 207 to 3,144 s each on 4 vCPUs (AMD EPYC, Intel Xeon).", "single points in HSE06, DD-PBE0, HISS, with the search for lower states, in our DFT code (169 atoms): 47 s on one H100.", "HSE06 relaxation and single point, in our DFT code (169 atoms): 28 s on one H100.", "single points in r²SCAN, HSE06, DD-PBE0, HISS, with the search for lower states, in our DFT code (168 atoms): 130 s on one H200.", "single points in HSE06, with the search for lower states, in our DFT code (168 atoms): 42 s on one H200."]}